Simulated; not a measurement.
{"formula": "SrPtSn4", "space_group": "Cmcm", "property": "plasma frequency and Fermi velocity", "method": {"name": "r²SCAN", "program": "The DFT code and BoltzTraP2 26.3.1", "known_error": "In our tests on 28 metals, its plasma frequencies missed the measured ones by 13% in the median and were mostly too high, most of all in the magnets Fe and FeSn, at 1.7 and 2.6 times the measured."}, "notes": ["BoltzTraP2 interpolated the bands from 808 irreducible k-points. The sums over the Fermi surface are at 300 K, without spin–orbit coupling. The plasma frequency is Drude's, unscreened. All electrons are taken to have one mean free path λ, which isn't calculated. Correlations that make electrons heavier are left out.", "The remaining notes are on the crystal's structure and ground state.", "r²SCAN puts grey tin, the reference for Sn, about 0.1 eV per atom too far below white tin, the metal (against the real difference in Mehl et al., arXiv:2010.07168). So a metal's formation energy can be about 0.1 eV too high for each Sn atom, as our fit to measured intermetallics also finds, with a wide scatter. That changes its energy above the hull only where elemental Sn is a competing phase."], "values": {"plasma_frequency_eV": 4.35, "rms_fermi_velocity_1e5_m_per_s": 6.31, "resistivity_times_mean_free_path_1e-16_ohm_m2": 18.0, "lowest_plasma_frequency_eV": 3.93, "highest_plasma_frequency_eV": 4.64, "resistivity_times_mean_free_path_along_best_axis_1e-16_ohm_m2": 15.6, "resistivity_times_mean_free_path_along_worst_axis_1e-16_ohm_m2": 20.7}, "structure": {"cell": {"a": 4.532, "b": 18.511, "c": 7.403}, "sites": [["Sr", "4c", 0, 0.3802, 0.25], ["Pt", "4c", 0, 0.7094, 0.25], ["Sn", "4a", 0, 0, 0], ["Sn", "4c", 0, 0.5639, 0.25], ["Sn", "8f", 0, 0.1889, 0.0358]], "relaxed_in": "r²SCAN", "starting_structure": "a calculated one from the Alexandria database"}, "ground_state": {"method": "r²SCAN", "program": "dft", "energy_above_hull_meV_per_atom": 73, "magnetic_order": "none"}, "notes_on_the_results": {"notes": ["The plasma frequency is 4.64 eV along c, 4.44 along a and 3.93 along b, with a root mean square of 4.35. On their own k-mesh, these sums have 0.47 states per eV and atom at the Fermi level.", "The resistivity times λ is 15.6 × 10⁻¹⁶ Ω m² along c, 18.3 along a and 20.7 along b, with a harmonic mean of 18.0."]}, "run_times": {"this_property": ["r²SCAN single point with band energies, 7 runs (12 atoms, 162 k-points): from 11 s (bands at 51 k-points) to 42 s (bands at 808 k-points) on 16 vCPUs (AMD EPYC), summing to 2.9 min.", "BoltzTraP2, band interpolation and Boltzmann transport, 4 runs (12 atoms, 8 bands): from 4 s (51 irreducible k-points) to 9 s (808 irreducible k-points) on 4 vCPUs (AMD EPYC), summing to 26 s.", "Together these used 48 vCPU-minutes."]}}